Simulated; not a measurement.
{"formula": "EuMn2As2", "space_group": "P-3m1", "property": "Bader charges", "method": {"name": "r²SCAN, with Bader's analysis of the density", "program": "our DFT code", "known_error": "In our tests on over 100 crystals, our DFT code's and VASP's mean charges of an element differed by 0.01 e in the median, and by about 0.3 e at most, in perchlorates, where our DFT code's match a calculation with all the electrons."}, "notes": ["A Bader charge is not an oxidation state: in a salt it's usually smaller, and in an alloy it also counts how the atoms share the space.", "Our own script averages the atoms' charges, and gives any maximum of the density on a bond between two like atoms of a non-metal or metalloid to those atoms.", "Electrons between the atoms, as in an electride, count as an atom's unless the density has a maximum there.", "The remaining notes are on the crystal's structure and ground state.", "r²SCAN can make the volume of a compound of divalent Eu 5% too small.", "r²SCAN can give a metal moments that are too large, or that the real one lacks, and can choose the wrong order.", "r²SCAN's large moments on Mn made several metals' volumes over 5% too large in our tests."], "caution": "The crystal's structure or ground state is in some doubt; see the notes after the results.", "values": {"mean_charges_e": {"Eu": 1.39, "Mn": 0.83, "As": -1.52}, "mean_basin_volumes_Å3": {"Eu": 20.3, "Mn": 15.0, "As": 30.4}}, "structure": {"cell": {"a": 4.256, "c": 7.079}, "sites": [["Eu", "1a", 0, 0, 0], ["Mn", "2d", "1/3", "2/3", 0.3804], ["As", "2d", "1/3", "2/3", 0.7361]], "relaxed_in": "r²SCAN", "starting_structure": "a calculated one from the Materials Project"}, "ground_state": {"method": "r²SCAN", "program": "our DFT code", "energy_above_hull_meV_per_atom": 0, "magnetic_order": "ferrimagnetic", "kind_of_order_is_decided_in_this_method": false}, "notes_on_the_results": {"notes": ["The remaining notes are on the crystal's structure and ground state.", "The magnetic order is undecided, since the lowest states are too close to rank with confidence.", "In its magnetic order, a distortion shifts atoms by up to 0.02 Å, which is averaged out in the structure that is given.", "r²SCAN puts europium's filled 4f states too high, which often closes a gap, and then makes its magnetic order unreliable. In that functional the crystal's electrons nearly fill whole bands, so the real one may well be a semiconductor."]}, "run_times": {"this_property": ["Our DFT code, r²SCAN single point with Bader charges (5 atoms, 1,176 k-points, spin-polarised): 1.8 min on 4 vCPUs (AMD EPYC)."]}}